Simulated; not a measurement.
{"formula": "Y3Ru3Al", "space_group": "Cmcm", "property": "Bader charges", "method": {"name": "r²SCAN, with Bader's analysis of the density", "program": "our DFT code", "known_error": "In our tests on over 100 crystals, our DFT code's and VASP's mean charges of an element differed by 0.01 e in the median, and by about 0.3 e at most, in perchlorates, where our DFT code's match a calculation with all the electrons."}, "notes": ["Sites are numbered by element in the order of the structure's list, and are given only where an element's atoms differ by 0.05 e or more.", "A Bader charge is not an oxidation state: in a salt it's usually smaller, and in an alloy it also counts how the atoms share the space.", "Our own script averages the atoms' charges, and gives any maximum of the density on a bond between two like atoms of a non-metal or metalloid to those atoms.", "Electrons between the atoms, as in an electride, count as an atom's unless the density has a maximum there."], "values": {"mean_charges_e": {"Y": 1.57, "Ru": -1.94, "Al": 1.11}, "charges_of_unlike_sites_e": {"Ru1": -1.7, "Ru2": -2.06}, "mean_basin_volumes_Å3": {"Y": 16.1, "Ru": 28.0, "Al": 12.4}}, "structure": {"cell": {"a": 4.173, "b": 10.381, "c": 13.365}, "sites": [["Y", "4c", 0, 0.0096, 0.25], ["Y", "8f", 0, 0.2976, 0.1052], ["Ru", "4c", 0, 0.7132, 0.25], ["Ru", "8f", 0, 0.4148, 0.5939], ["Al", "4a", 0, 0, 0]], "relaxed_in": "r²SCAN", "starting_structure": "a calculated one from the Alexandria database"}, "ground_state": {"method": "r²SCAN", "program": "our DFT code", "energy_above_hull_meV_per_atom": 3, "magnetic_order": "none"}, "run_times": {"this_property": ["Our DFT code, r²SCAN single point with Bader charges (14 atoms, 324 k-points): 17 s on 16 vCPUs (AMD EPYC)."]}}